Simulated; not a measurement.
{"formula": "Ba4CaCu2Fe4F28", "space_group": "C2", "property": "relaxed structure and formation energy", "method": {"name": "r²SCAN+U (U = 3 eV on Cu and 2.5 eV on Fe)", "program": "dft", "known_error": "On oxides, oxysalts and halides of mono- and divalent Cu in our tests, each left out of the fit of its elements' energies, it missed measured formation enthalpies by 0.02 eV per atom on average. Its competing phases and elements may have used any of our builds. Put on one zero, their energies agreed within 0.13 meV per atom in nine of ten, but about one magnetic run in fifty ended in another state."}, "notes": ["The hull is built from a list of measured and predicted phases of these elements, in the same method. Most of those were relaxed by a learned potential and then loosely by DFT, which in a few left the potential's cell as it was.", "The energies of the metals with a U, and of O₂, F₂ and Cl₂, each have a shift that is fitted to measured formation enthalpies.", "In our tests on fluorides of Cr and Co, the method favoured the metal's higher valence by about 0.2 eV per metal atom, which bears on the energy above the hull.", "A label such as Ba1 counts that element's sites, in the structure's order.", "The formation energy is relative to bcc Ba, fcc Ca, Cu's fitted energy, Fe's fitted energy and F₂'s fitted energy.", "In our tests on five chlorides and bromides, the gap in r²SCAN with a U was up to 1.5 eV too narrow. We have tested no fluoride, whose gap may be several eV too narrow.", "r²SCAN+U can choose the wrong magnetic order, or give one to a crystal that really has none."], "caution": "Some of these results are doubtful; see the notes after them.", "values": {"formation_energy_eV_per_atom": -3.025, "energy_above_hull_meV_per_atom": 48, "band_gap_eV": 0.64, "gap_is_direct": false, "least_direct_gap_eV": 0.7, "density_g_per_cm3": 4.49, "volume_Å3_per_atom": 13.94, "magnetic_order": "ferromagnetic", "kind_of_order_is_decided_in_this_method": false, "net_moment_μB_per_formula_unit": 20.0, "dimensions_of_bonding": 3, "is_polar": true, "nearest_neighbours_Å": {"Cu–F": 1.76, "Fe–F": 1.83, "Ca–F": 2.27, "Ba–F": 2.53}, "neighbours": {"Ba1": "12 F at 2.53 to 3.38 Å [1 more F at 3.57 Å]", "Ba2": "12 F at 2.67 to 3.18 Å [distorted BaF₁₂ anticuboctahedron; 2 more F at 3.79 to 3.83 Å]", "Ca": "8 F at 2.27 to 2.49 Å", "Cu": "6 F at 1.76 to 2.15 Å [CuF₆ octahedron, uneven bonds, angles 83 to 99°]", "Fe1 and Fe2": "6 F at 1.83 to 2.08 Å [FeF₆ octahedron, uneven bonds, angles 78 to 104°]", "F1": "1 Fe at 1.83 Å and 1 Ba at 2.53 Å", "F2": "1 Fe at 1.90 Å, 1 Ca at 2.34 Å and 1 Ba at 2.67 Å", "F3": "1 Cu at 1.84 Å, 1 Ca at 2.27 Å and 1 Ba at 2.90 Å", "F4": "1 Cu at 1.76 Å and 1 Ba at 2.93 Å", "F5 and F6": "1 Cu at 1.85 to 1.89 Å, 1 Fe at 1.96 to 2.08 Å (Cu–F–Fe 135 to 136°) and 1 Ba at 2.92 to 2.97 Å", "F7 and F11": "1 Fe at 1.92 to 1.95 Å, 1 Ca at 2.35 to 2.49 Å and 2 Ba at 2.82 to 3.18 Å", "F8 and F12": "1 Fe at 1.87 to 1.89 Å and 2 Ba at 2.62 to 2.94 Å", "F9": "1 Fe at 2.04 Å, 1 Cu at 2.04 Å (Fe–F–Cu 131°) and 2 Ba at 2.79 and 3.20 Å", "F10": "1 Fe at 1.97 Å, 1 Cu at 2.15 Å (Fe–F–Cu 131°) and 2 Ba at 2.87 and 3.12 Å", "F13": "1 Fe at 1.97 Å and 3 Ba (1 at 2.69, 1 at 2.93 and 1 at 3.09 Å)", "F14": "1 Fe at 1.91 Å and 3 Ba (1 at 2.77, 1 at 2.84 and 1 at 3.38 Å)"}, "shortest_distances_of_other_pairs_Å": {"Ca–Fe": 3.35, "Cu–Fe": 3.57, "Ba–Fe": 3.61, "Ca–Cu": 3.73, "Ba–Cu": 3.96}, "lowest_mixture_of_other_formulas": [{"formula": "Ba3Cu2F12", "space_group": "Pnnm", "share_of_atoms": 0.436, "formation_energy_eV_per_atom": -3.053, "structure_is_by_analogy": true}, {"formula": "FeF3", "space_group": "R-3c", "share_of_atoms": 0.308, "formation_energy_eV_per_atom": -2.638, "structure_is_from": "the Materials Project"}, {"formula": "BaFeF5", "space_group": "P2_1/c", "share_of_atoms": 0.179, "formation_energy_eV_per_atom": -3.359, "structure_is_from": "the Materials Project"}, {"formula": "CaF2", "space_group": "Fm-3m", "share_of_atoms": 0.077, "formation_energy_eV_per_atom": -4.259, "structure_is_from": "the Materials Project"}], "energy_above_that_mixture_meV_per_atom": 48}, "structure": {"cell": {"a": 13.789, "b": 5.351, "c": 14.746, "beta": 91.49}, "sites": [["Ba", "4c", 0.1959, 0, 0.3792], ["Ba", "4c", 0.1925, 0.0854, 0.861], ["Ca", "2a", 0, 0.6152, 0], ["Cu", "4c", -0.0061, 0.5295, 0.7489], ["Fe", "4c", 0.1114, 0.0194, 0.6205], ["Fe", "4c", 0.1188, 0.0518, 0.1217], ["F", "4c", 0.0177, 0.0657, 0.4072], ["F", "4c", 0.0126, 0.9722, 0.9089], ["F", "4c", 0.0493, 0.4813, 0.8628], ["F", "4c", 0.0647, 0.5721, 0.3577], ["F", "4c", 0.069, 0.8122, 0.7317], ["F", "4c", 0.0847, 0.247, 0.229], ["F", "4c", 0.1242, 0.3322, 0.0412], ["F", "4c", 0.147, 0.7473, 0.5493], ["F", "4c", 0.1071, 0.3127, 0.7088], ["F", "4c", 0.1218, 0.7509, 0.1988], ["F", "4c", 0.1585, 0.8297, 0.0245], ["F", "4c", 0.1714, 0.2308, 0.5357], ["F", "4c", 0.2362, 0.9828, 0.6878], ["F", "4c", 0.251, 0.0926, 0.1594]], "relaxed_in": "r²SCAN+U (U = 3 eV on Cu and 2.5 eV on Fe)", "before_relaxation": {"source": "a calculated one from the Materials Project", "space_group": "C2", "cell": {"a": 14.176, "b": 5.473, "c": 15.195, "beta": 90.67}, "sites": [["Ba", "4c", 0.1848, 0, 0.3836], ["Ba", "4c", 0.1909, 0.13, 0.8655], ["Ca", "2a", 0, 0.6509, 0], ["Cu", "4c", 0.0005, 0.5588, 0.7505], ["Fe", "4c", 0.1193, 0.041, 0.6199], ["Fe", "4c", 0.1203, 0.0908, 0.1228], ["F", "4c", 0.0068, 0.117, 0.3988], ["F", "4c", 0.0088, 0.991, 0.9047], ["F", "4c", 0.0518, 0.507, 0.8609], ["F", "4c", 0.0523, 0.6101, 0.3539], ["F", "4c", 0.0776, 0.8269, 0.7333], ["F", "4c", 0.0801, 0.2916, 0.2283], ["F", "4c", 0.1159, 0.362, 0.039], ["F", "4c", 0.1295, 0.7759, 0.5415], ["F", "4c", 0.1329, 0.3094, 0.7094], ["F", "4c", 0.1378, 0.8132, 0.2029], ["F", "4c", 0.159, 0.8687, 0.0264], ["F", "4c", 0.1757, 0.2529, 0.5331], ["F", "4c", 0.2461, 0.9573, 0.6669], ["F", "4c", 0.25, 0.1648, 0.1491]]}}, "notes_on_the_results": {"notes": ["DFT reaches this structure both by itself and after a learned potential has taken the relaxation's first steps. No distortion of lower symmetry was looked for, except any that an order of spins or orbitals brings, so the crystal may be unstable against one.", "Another state ties with parallel spins, which are shown by convention.", "The crystal's relaxation moved far from the starting structure.", "Through its 12 F, Ba1 shares faces with 1 Ba and 2 Fe, edges with 3 Ba, 1 Cu and 2 Fe, and corners with 2 Ba, 2 Cu and 1 Fe. Through its 12 F, Ba2 shares faces with 1 Ba and 2 Fe, edges with 3 Ba, 3 Ca, 1 Cu and 2 Fe, and corners with 2 Ba, 2 Cu and 1 Fe. Through its 8 F, Ca shares edges with 6 Ba and 2 Fe, and corners with 2 Cu and 2 Fe. Through its 6 F, Cu shares edges with 2 Ba, and corners with 4 Ba, 1 Ca and 4 Fe. Through its 6 F, Fe1 shares faces with 2 Ba, edges with 2 Ba, and corners with 1 Ba and 2 Cu. Through its 6 F, Fe2 shares faces with 2 Ba, edges with 2 Ba and 1 Ca, and corners with 1 Ba, 1 Ca and 2 Cu.", "No other structure of this formula was found to lie lower.", "The magnetic order is undecided, since the lowest states are too close to rank with confidence.", "The gap depends on the order: in r²SCAN+U and on the same k-points, another state, with opposed spins and no net moment, has a gap that is 0.05 eV wider.", "Occupations of the d shells' natural orbitals, out of 1 for each spin, with U = 3 eV on Cu and 2.5 eV on Fe: Cu, majority 0.99 × 4, 0.48 and minority 0.99 × 4, 0.47; Fe1, majority 0.99 × 4, 0.98 and minority 0.21, 0.19, 0.11, 0.09, 0.08; Fe2, majority 1.00, 0.99 × 4 and minority 0.22, 0.20, 0.09, 0.08 × 2.", "The electrons with a U may settle in several states, and this is the lowest that a search found in this cell.", "The band gap is indirect, from Γ to the zone-boundary point k = (0.5, 0.5, 0). Both edges of the gap belong to the majority spin. The least direct gap within one spin lies at the zone-boundary point k = (0.5, 0.5, 0). Here k is in the reciprocal axes of the conventional cell."]}, "run_times": {"relaxation_and_ground_state": ["The learned potential PET-OMat, first guess at the structure, which DFT may not use (39 atoms): 14 s on 4 vCPUs (Intel Xeon).", "r²SCAN+U single point, 37 runs: from 17 s (39 atoms, 12 k-points, spin-polarised, light settings) to 5.9 min (78 atoms, 48 k-points, spin-polarised) on 16 vCPUs (AMD EPYC), summing to 45 min.", "r²SCAN+U search for the lowest filling of the orbitals, 3 runs (39 atoms, spin-polarised, light settings): from 95 s (9 k-points) to 24 min (5 k-points) on 4 vCPUs (AMD EPYC), summing to 33 min.", "r²SCAN+U relaxation, 9 runs (spin-polarised): from 1.9 min (39 atoms, 40 k-points, 8 steps) to 11 min (78 atoms, 24 k-points, 15 steps) on 16 vCPUs (AMD EPYC), summing to 41 min.", "r²SCAN+U single point with band energies, 2 runs (39 atoms, 96 k-points, spin-polarised): 2.1 min (bands at 28 k-points) and 3.8 min (bands at 98 k-points) on 16 vCPUs (AMD EPYC).", "Together these used 27 vCPU-hours."]}}